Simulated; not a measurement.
{"formula": "AlPoCl", "space_group": "Pnnm", "property": "relaxed structure and formation energy", "method": {"name": "r²SCAN+rVV10", "program": "our DFT code", "known_error": "On layered crystals in our tests, it missed measured formation enthalpies by 0.08 eV per atom and volumes by 1.9% on average."}, "notes": ["A learned potential took the relaxation's first steps, and DFT finished it. No distortion of lower symmetry was looked for, except any that an order of spins or orbitals brings, so the crystal may be unstable against one.", "The values with spin–orbit coupling rest on a further run, with no atom moved. All the others leave it out. In our tests on six compounds, our DFT code and VASP differed by 0.01 eV per atom on average in the coupling's effect on the formation energy.", "The hull is built from a list of measured and predicted phases of these elements, in the same method. Most of those were relaxed by a learned potential and then loosely by DFT, which in a few left the potential's cell as it was.", "Without spin–orbit coupling, which lowers free atoms of Tl, Pb, Bi and Po, the cohesive energy is too high.", "The density takes Po's mass number as 209.", "Nearly all the compounds of Po from which the hull is built are copies of like elements' compounds, so a missing competing phase is likelier than usual.", "Polonium has no stable isotope, so this crystal is radioactive.", "Without spin–orbit coupling, the gap in r²SCAN+rVV10 of a compound of Pb, Bi or Po can be far wider than the real one, as it is in PbTe and Bi₂Te₃.", "With spin–orbit coupling a gap in r²SCAN+rVV10 is usually too narrow, so it needn't be nearer the real one than the gap without."], "values": {"formation_energy_eV_per_atom": -0.972, "energy_above_hull_meV_per_atom": 5, "cohesive_energy_eV_per_atom": 3.47, "band_gap_eV": 2.73, "gap_is_direct": true, "least_direct_gap_eV": 2.73, "density_g_per_cm3": 4.88, "volume_Å3_per_atom": 30.78, "magnetic_order": "none", "formation_energy_with_spin_orbit_eV_per_atom": -0.899, "band_gap_with_spin_orbit_eV": 2.15, "least_direct_gap_with_spin_orbit_eV": 2.15, "dimensions_of_bonding": 2, "is_polar": false, "nearest_neighbours_Å": {"Al–Cl": 2.14, "Al–Po": 2.73}, "neighbours": {"Al": "1 Cl at 2.14 Å and 3 Po (1 at 2.73 and 2 at 2.75 Å)", "Po": "3 Al (1 at 2.73 and 2 at 2.75 Å)", "Cl": "1 Al at 2.14 Å"}, "lowest_mixture_of_other_formulas": [{"formula": "Al2Po3", "space_group": "P2_1/c", "share_of_atoms": 0.556, "formation_energy_eV_per_atom": -0.274, "structure_is_by_analogy": true}, {"formula": "AlCl3", "space_group": "C2/m", "share_of_atoms": 0.444, "formation_energy_eV_per_atom": -1.856, "structure_is_from": "the Materials Project"}], "energy_above_that_mixture_meV_per_atom": 5}, "structure": {"cell": {"a": 5.969, "b": 14.698, "c": 4.211}, "sites": [["Al", "4g", 0.0298, 0.1828, 0], ["Po", "4g", 0.243, 0.3474, 0], ["Cl", "4g", 0.2613, 0.0719, 0]], "relaxed_in": "r²SCAN+rVV10", "before_relaxation": {"source": "a guess, made by putting other elements into another crystal's structure, with its cell estimated from like compounds, by learned potentials and a fit to DFT's volumes", "space_group": "Pnnm", "cell": {"a": 5.997, "b": 15.349, "c": 4.251}, "sites": [["Al", "4g", 0.0395, 0.183, 0], ["Po", "4g", 0.2553, 0.339, 0], ["Cl", "4g", 0.262, 0.0751, 0]]}}, "notes_on_the_results": {"notes": ["The strongest bonds, judged by their lengths, form layers, and the shortest contact between those is Cl–Cl at 3.55 Å.", "The formation energy is relative to fcc Al, simple cubic Po and Cl₂ molecules.", "Another structure of this formula, one built by analogy with a form of InTeCl, in space group P2_1/c, lies 15 meV per atom above the crystal.", "The relaxed crystal is itself among the listed phases, one built by analogy with a form of GaTeCl.", "No moments survive from a start with parallel spins.", "The band gap is direct, at Γ."]}, "run_times": {"relaxation_and_ground_state": ["The learned potential PET-MAD, first guess at the structure, which DFT may not use (12 atoms): 13 s on 4 vCPUs (AMD EPYC).", "Our DFT code, r²SCAN+rVV10 single point, 2 runs (12 atoms): 29 s (18 k-points) and 93 s (24 k-points, spin-polarised) on 4 vCPUs (Intel Xeon).", "Our DFT code, r²SCAN+rVV10 relaxation (12 atoms, 24 k-points, 17 steps): 7.0 min on 4 vCPUs (Intel Xeon).", "Our DFT code, r²SCAN+rVV10 relaxation (12 atoms, 100 k-points, 2 steps): 14 s on 16 vCPUs (AMD EPYC).", "Our DFT code, r²SCAN+rVV10 single point with band energies (12 atoms, 24 k-points, bands at 57 k-points): 10 s on 16 vCPUs (AMD EPYC).", "Our DFT code, r²SCAN+rVV10 single point with band energies (12 atoms, 24 k-points, bands at 4 k-points): 30 s on 4 vCPUs (Intel Xeon).", "Our DFT code, r²SCAN+rVV10+SOC single point with band energies, 2 runs (12 atoms, 18 k-points): 35 s (bands at 12 k-points) and 3.0 min (with a search for the band edges over many further k-points) on 16 vCPUs (AMD EPYC).", "Together these used 1.7 vCPU-hours."]}}